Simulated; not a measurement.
{"formula": "TaNb14Au", "space_group": "P4/mmm", "property": "relaxed structure and formation energy", "method": {"name": "r²SCAN", "program": "dft", "known_error": "On alloys and other crystals with few anions or none in our tests, it missed measured formation enthalpies by 0.05 eV per atom and volumes by 1.5% on average. Its competing phases and elements may have used any of our builds. Put on one zero, their energies agreed within 0.13 meV per atom in nine of ten, but about one magnetic run in fifty ended in another state."}, "notes": ["A learned potential took the relaxation's first steps, and DFT finished it. No distortion of lower symmetry was looked for, except any that an order of spins or orbitals brings, so the crystal may be unstable against one.", "The values with spin–orbit coupling rest on a further run, with no atom moved. All the others leave it out.", "The hull is built from a list of measured and predicted phases of these elements, in the same method. Most of those were relaxed by a learned potential and then loosely by DFT, which in a few left the potential's cell as it was.", "In our tests the cohesive energies of 22 transition metals missed by 0.4 eV per atom on average, and a compound carries its elements' errors in proportion.", "The states at the Fermi level are averaged over about 0.1 eV.", "A label such as Nb1 counts that element's sites, in the structure's order.", "The formation energy is relative to bcc Ta, bcc Nb and fcc Au.", "Our list of phases has no other structure of this formula, so none was compared."], "values": {"formation_energy_eV_per_atom": -0.057, "energy_above_hull_meV_per_atom": 0, "cohesive_energy_eV_per_atom": 6.4, "band_gap_eV": 0.0, "states_at_fermi_level_per_eV_per_atom": 0.9, "unenhanced_sommerfeld_coefficient_mJ_per_K2_per_mol_of_atoms": 2.13, "density_g_per_cm3": 9.73, "volume_Å3_per_atom": 17.9, "magnetic_order": "none", "formation_energy_with_spin_orbit_eV_per_atom": -0.065, "band_gap_with_spin_orbit_eV": 0.0, "states_at_fermi_level_with_spin_orbit_per_eV_per_atom": 0.91, "dimensions_of_bonding": 3, "is_polar": false, "nearest_neighbours_Å": {"Nb–Nb": 2.82, "Ta–Nb": 2.85, "Nb–Au": 2.89}, "neighbours": {"Ta": "14 Nb (8 at 2.85, 2 at 3.29 and 4 at 3.30 Å)", "Nb1": "12 Nb (8 at 2.82 and 4 at 3.30 Å) and 2 Ta at 3.29 Å", "Nb2": "12 Nb (8 at 2.86 and 4 at 3.30 Å) and 2 Au at 3.29 Å", "Nb3": "14 Nb (8 at 2.84, 2 at 3.29 and 4 at 3.30 Å)", "Nb4": "10 Nb (8 at 2.87 and 2 at 3.29 Å), 2 Ta at 3.30 Å and 2 Au at 3.30 Å", "Nb5": "12 Nb (6 at 2.82 to 2.87 and 6 at 3.25 to 3.34 Å), 1 Ta at 2.85 Å and 1 Au at 2.89 Å", "Au": "14 Nb (8 at 2.89, 2 at 3.29 and 4 at 3.30 Å)"}, "lowest_mixture_of_other_formulas": [{"formula": "TaNb15", "space_group": "Cmmm", "share_of_atoms": 0.667, "formation_energy_eV_per_atom": -0.001, "structure_is_by_analogy": true}, {"formula": "TaNb12Au3", "space_group": "Pmmm", "share_of_atoms": 0.333, "formation_energy_eV_per_atom": -0.121, "structure_is_by_analogy": true}], "energy_above_that_mixture_meV_per_atom": -16}, "structure": {"cell": {"a": 6.594, "c": 6.59}, "sites": [["Ta", "1a", 0, 0, 0], ["Nb", "1b", 0, 0, 0.5], ["Nb", "1d", 0.5, 0.5, 0.5], ["Nb", "2e", 0, 0.5, 0.5], ["Nb", "2f", 0, 0.5, 0], ["Nb", "8r", 0.2473, 0.2473, 0.2533], ["Au", "1c", 0.5, 0.5, 0]], "relaxed_in": "r²SCAN", "before_relaxation": {"source": "a calculated one from the Alexandria database", "space_group": "P4/mmm", "cell": {"a": 6.622, "c": 6.619}, "sites": [["Ta", "1a", 0, 0, 0], ["Nb", "1b", 0, 0, 0.5], ["Nb", "1d", 0.5, 0.5, 0.5], ["Nb", "2e", 0, 0.5, 0.5], ["Nb", "2f", 0, 0.5, 0], ["Nb", "8r", 0.2471, 0.2471, 0.2532], ["Au", "1c", 0.5, 0.5, 0]]}}, "notes_on_the_results": {"notes": ["The relaxed crystal is itself among the listed phases, one from Alexandria.", "No lower state came from starting with parallel or opposed spins."]}, "run_times": {"relaxation_and_ground_state": ["The learned potential PET-MAD, first guess at the structure, which DFT may not use (16 atoms): 17 s on 4 vCPUs (Intel Xeon).", "r²SCAN single point, 13 runs (16 atoms): from 12 s (108 k-points, light settings) to 31 s (108 k-points, spin-polarised, light settings) on 4 vCPUs (AMD EPYC), summing to 5.1 min.", "r²SCAN single point (16 atoms, 686 k-points): 22 s on 16 vCPUs (AMD EPYC).", "r²SCAN relaxation (16 atoms, 128 k-points, 5 steps): 12 s on 16 vCPUs (AMD EPYC).", "r²SCAN single point with band energies (16 atoms, 150 k-points, bands at 98 k-points): 14 s on 16 vCPUs (AMD EPYC).", "r²SCAN single point with density of states (16 atoms, 5×5×5 k-mesh, 10×10×10 k-mesh for the density of states): 16 s on 16 vCPUs (AMD EPYC).", "r²SCAN+SOC single point with density of states (16 atoms, 5×5×5 k-mesh, 10×10×10 k-mesh for the density of states): 60 s on 16 vCPUs (AMD EPYC).", "Together these used 55 vCPU-minutes."]}}